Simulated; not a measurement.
{"material": "amorphous Ta₀.₈Si₀.₂O₂.₄ on 4H-SiC", "family": "amorphous insulators on GaN and silicon carbide", "design": {"channel": "4H-SiC", "host": "Ta", "guest": "Si", "share": 0.2, "nitrogen": 0}, "what": "one periodic stack of amorphous Ta₀.₈Si₀.₂O₂.₄ and 4H-SiC(0001), with two interfaces", "formula": "Ta24C120H24O84Si126", "method": "Quenched from the melt with the learned potential PET-MAD, and partly relaxed in r²SCAN with the channel's inner planes held. The barriers use this stack's line-up, HSE06 edges for the channel, and dielectric-dependent PBE0 edges for the vibrating glass. The channel is two mirrored halves, whose backs are capped with hydrogen and face each other across a gap.", "check_against_measurements": {"summary": "Barriers for holes were compared with 18 photoemission values from three groups, mostly of simple oxides on GaN. A change of insulator within one group's values was 0.63 eV off, against 1.03 eV for predicting no change, but among the metal oxides alone it was hardly better than predicting no change. Barriers for electrons failed the same check (1.6 eV off, no better than no change), and oxynitrides, the interface's own dipole and the other properties are unchecked.", "properties": {"barrier for holes": {"bar": "missed, with an error in a change of 0.63 eV, where 0.5 was allowed and predicting no change gives 1.03", "least_change_taken_as_resolved": "0.65 eV"}}, "failed": {"barrier for electrons": "an error in a change of 1.63 eV, against a bar of 0.50 and 1.60 for predicting no change"}}, "known_limit": "Against 12 measured cases on GaN and SiC, ten of this method's conduction edges were within about 0.8 eV, as often high as low. MgO's was about 3 eV too low, and that of an oxide of Al and Ti 1.5 eV too high. So a change in the barrier for electrons between insulators was no better than predicting none.", "caveats": ["By our own rule, a cell is partly crystallised if its cations' strongest Bragg peak is over half a perfect crystal's. Glassy ones have 0.15 to 0.4 of it, and some lie between.", "The hybrid's gaps of these glasses can miss those of real films by about 2 eV either way. Silica's is 9.9 eV against a measured 8.9 (Afanas'ev and Stesmans, 2000), and MgO's barriers on GaN are 2.3 eV for holes and 0.1 for electrons, against a measured 1.2 and 2.8 (Supardan and colleagues, 2019)."], "quench_ps": 13.8, "partly_crystallised": false, "strongest_bragg_peak_of_the_cations": 0.215, "barriers_ev": {"electrons": 0.122, "holes": 2.794}, "r2scan_gap_at_one_k_point_ev": 1.867, "largest_force_left_ev_angstrom": 0.132, "structure_from_learned_potential": {"lattice_angstrom": [[9.228, 5.328, 0.0], [-9.228, 5.328, 0.0], [0.0, 0.0, 46.323]], "sites_fractional": [["Si", 0.0051, 0.5107, 0.5929], ["Si", 0.1691, 0.8375, 0.5914], ["Si", 0.0036, 0.0064, 0.5888], ["Si", 0.1684, 0.337, 0.5911], ["Si", 0.335, 0.6699, 0.5922], ["Si", 0.3302, 0.1701, 0.5908], ["Si", 0.4947, 0.5071, 0.5891], ["Si", 0.6759, 0.8482, 0.5933], ["Si", 0.499, 0.0103, 0.5914], ["Si", 0.6672, 0.3461, 0.5947], ["Si", 0.8274, 0.6691, 0.5933], ["Si", 0.8365, 0.1744, 0.5906], ["C", 0.1703, 0.6726, 0.5778], ["C", 0.3318, 0.0048, 0.577], ["C", 0.1685, 0.1728, 0.5762], ["C", 0.3292, 0.5044, 0.5763], ["C", 0.5035, 0.8409, 0.58], ["C", 0.4999, 0.3386, 0.5787], ["C", 0.6666, 0.6755, 0.5785], ["C", 0.8363, 0.0075, 0.5768], ["C", 0.6683, 0.1771, 0.5793], ["C", 0.8345, 0.5059, 0.5794], ["C", 0.9982, 0.8334, 0.5789], ["C", 0.0025, 0.3417, 0.5787], ["Si", 0.1673, 0.6674, 0.5374], ["Si", 0.3328, 0.0005, 0.5369], ["Si", 0.1673, 0.168, 0.5365], ["Si", 0.332, 0.5006, 0.5366], ["Si", 0.5007, 0.8344, 0.5381], ["Si", 0.5003, 0.3337, 0.5376], ["Si", 0.6672, 0.669, 0.5376], ["Si", 0.8332, 0.0008, 0.5368], ["Si", 0.6669, 0.1693, 0.5379], ["Si", 0.8334, 0.5007, 0.5381], ["Si", 0.9993, 0.8323, 0.5376], ["Si", 0.0006, 0.3352, 0.5376], ["C", 0.1667, 0.5, 0.5238], ["C", 0.3333, 0.8333, 0.5238], ["C", 0.1667, 1.0, 0.5238], ["C", 0.3333, 0.3333, 0.5238], ["C", 0.5, 0.6667, 0.5238], ["C", 0.5, 0.1667, 0.5238], ["C", 0.6667, 0.5, 0.5238], ["C", 0.8333, 0.8333, 0.5238], ["C", 0.6667, 1.0, 0.5238], ["C", 0.8333, 0.3333, 0.5238], ["C", 0.0, 0.6667, 0.5238], ["C", 0.0, 0.1667, 0.5238], ["Si", 0.1667, 0.5, 0.4829], ["Si", 0.3333, 0.8333, 0.4829], ["Si", 0.1667, 1.0, 0.4829], ["Si", 0.3333, 0.3333, 0.4829], ["Si", 0.5, 0.6667, 0.4829], ["Si", 0.5, 0.1667, 0.4829], ["Si", 0.6667, 0.5, 0.4829], ["Si", 0.8333, 0.8333, 0.4829], ["Si", 0.6667, 1.0, 0.4829], ["Si", 0.8333, 0.3333, 0.4829], ["Si", 0.0, 0.6667, 0.4829], ["Si", 0.0, 0.1667, 0.4829], ["C", 0.1667, 0.6667, 0.4693], ["C", 0.3333, 0.0, 0.4693], ["C", 0.1667, 0.1667, 0.4693], ["C", 0.3333, 0.5, 0.4693], ["C", 0.5, 0.8333, 0.4693], ["C", 0.5, 0.3333, 0.4693], ["C", 0.6667, 0.6667, 0.4693], ["C", 0.8333, 0.0, 0.4693], ["C", 0.6667, 0.1667, 0.4693], ["C", 0.8333, 0.5, 0.4693], ["C", 0.0, 0.8333, 0.4693], ["C", 0.0, 0.3333, 0.4693], ["Si", 0.1667, 0.6667, 0.4285], ["Si", 0.3333, 0.0, 0.4285], ["Si", 0.1667, 0.1667, 0.4285], ["Si", 0.3333, 0.5, 0.4285], ["Si", 0.5, 0.8333, 0.4285], ["Si", 0.5, 0.3333, 0.4285], ["Si", 0.6667, 0.6667, 0.4285], ["Si", 0.8333, 0.0, 0.4285], ["Si", 0.6667, 0.1667, 0.4285], ["Si", 0.8333, 0.5, 0.4285], ["Si", 0.0, 0.8333, 0.4285], ["Si", 0.0, 0.3333, 0.4285], ["C", 1.0, 0.5, 0.4151], ["C", 0.1667, 0.8333, 0.4151], ["C", 0.0, 0.0, 0.4151], ["C", 0.1667, 0.3333, 0.4151], ["C", 0.3333, 0.6667, 0.4151], ["C", 0.3333, 0.1667, 0.4151], ["C", 0.5, 0.5, 0.4151], ["C", 0.6667, 0.8333, 0.4151], ["C", 0.5, 1.0, 0.4151], ["C", 0.6667, 0.3333, 0.4151], ["C", 0.8333, 0.6667, 0.4151], ["C", 0.8333, 0.1667, 0.4151], ["Si", 1.0, 0.5, 0.3742], ["Si", 0.1667, 0.8333, 0.3742], ["Si", 0.0, 0.0, 0.3742], ["Si", 0.1667, 0.3333, 0.3742], ["Si", 0.3333, 0.6667, 0.3742], ["Si", 0.3333, 0.1667, 0.3742], ["Si", 0.5, 0.5, 0.3742], ["Si", 0.6667, 0.8333, 0.3742], ["Si", 0.5, 1.0, 0.3742], ["Si", 0.6667, 0.3333, 0.3742], ["Si", 0.8333, 0.6667, 0.3742], ["Si", 0.8333, 0.1667, 0.3742], ["C", 0.1667, 0.6667, 0.3606], ["C", 0.3333, 0.0, 0.3606], ["C", 0.1667, 0.1667, 0.3606], ["C", 0.3333, 0.5, 0.3606], ["C", 0.5, 0.8333, 0.3606], ["C", 0.5, 0.3333, 0.3606], ["C", 0.6667, 0.6667, 0.3606], ["C", 0.8333, 0.0, 0.3606], ["C", 0.6667, 0.1667, 0.3606], ["C", 0.8333, 0.5, 0.3606], ["C", 0.0, 0.8333, 0.3606], ["C", 0.0, 0.3333, 0.3606], ["H", 0.1667, 0.6667, 0.3375], ["H", 0.3333, 0.0, 0.3375], ["H", 0.1667, 0.1667, 0.3375], ["H", 0.3333, 0.5, 0.3375], ["H", 0.5, 0.8333, 0.3375], ["H", 0.5, 0.3333, 0.3375], ["H", 0.6667, 0.6667, 0.3375], ["H", 0.8333, 0.0, 0.3375], ["H", 0.6667, 0.1667, 0.3375], ["H", 0.8333, 0.5, 0.3375], ["H", 0.0, 0.8333, 0.3375], ["H", 0.0, 0.3333, 0.3375], ["Si", 0.9957, 0.4962, 0.9996], ["Si", 0.1649, 0.8358, 0.0006], ["Si", 0.9992, 0.0026, 0.0003], ["Si", 0.1666, 0.3382, 0.9998], ["Si", 0.3306, 0.6724, 0.9982], ["Si", 0.3349, 0.171, 0.0015], ["Si", 0.5065, 0.5061, 0.9986], ["Si", 0.6635, 0.8295, 0.0022], ["Si", 0.4961, 0.9993, 0.9999], ["Si", 0.6646, 0.3347, 0.0008], ["Si", 0.832, 0.6649, 0.001], ["Si", 0.831, 0.1593, 0.9989], ["C", 0.1622, 0.6651, 0.0131], ["C", 0.3323, 0.002, 0.0143], ["C", 0.1664, 0.1701, 0.0133], ["C", 0.3359, 0.5052, 0.0116], ["C", 0.4971, 0.8339, 0.0137], ["C", 0.5011, 0.3376, 0.0141], ["C", 0.6677, 0.6662, 0.0151], ["C", 0.8316, 0.9983, 0.0144], ["C", 0.6664, 0.1662, 0.0121], ["C", 0.8327, 0.4988, 0.0139], ["C", 0.9984, 0.835, 0.0133], ["C", 0.9963, 0.3302, 0.0131], ["Si", 0.1659, 0.6661, 0.054], ["Si", 0.3333, 0.0002, 0.0546], ["Si", 0.1665, 0.1674, 0.0543], ["Si", 0.3343, 0.5015, 0.0534], ["Si", 0.4989, 0.8331, 0.0543], ["Si", 0.5004, 0.3347, 0.0545], ["Si", 0.6666, 0.6661, 0.0549], ["Si", 0.8332, 1.0, 0.0547], ["Si", 0.6668, 0.1664, 0.0538], ["Si", 0.8334, 0.4998, 0.0545], ["Si", 0.9996, 0.8337, 0.0543], ["Si", 0.9991, 0.3326, 0.0541], ["C", 0.1667, 0.5, 0.0678], ["C", 0.3333, 0.8333, 0.0678], ["C", 0.1667, 1.0, 0.0678], ["C", 0.3333, 0.3333, 0.0678], ["C", 0.5, 0.6667, 0.0678], ["C", 0.5, 0.1667, 0.0678], ["C", 0.6667, 0.5, 0.0678], ["C", 0.8333, 0.8333, 0.0678], ["C", 0.6667, 1.0, 0.0678], ["C", 0.8333, 0.3333, 0.0678], ["C", 0.0, 0.6667, 0.0678], ["C", 0.0, 0.1667, 0.0678], ["Si", 0.1667, 0.5, 0.1087], ["Si", 0.3333, 0.8333, 0.1087], ["Si", 0.1667, 1.0, 0.1087], ["Si", 0.3333, 0.3333, 0.1087], ["Si", 0.5, 0.6667, 0.1087], ["Si", 0.5, 0.1667, 0.1087], ["Si", 0.6667, 0.5, 0.1087], ["Si", 0.8333, 0.8333, 0.1087], ["Si", 0.6667, 1.0, 0.1087], ["Si", 0.8333, 0.3333, 0.1087], ["Si", 0.0, 0.6667, 0.1087], ["Si", 0.0, 0.1667, 0.1087], ["C", 0.1667, 0.6667, 0.1223], ["C", 0.3333, 0.0, 0.1223], ["C", 0.1667, 0.1667, 0.1223], ["C", 0.3333, 0.5, 0.1223], ["C", 0.5, 0.8333, 0.1223], ["C", 0.5, 0.3333, 0.1223], ["C", 0.6667, 0.6667, 0.1223], ["C", 0.8333, 0.0, 0.1223], ["C", 0.6667, 0.1667, 0.1223], ["C", 0.8333, 0.5, 0.1223], ["C", 0.0, 0.8333, 0.1223], ["C", 0.0, 0.3333, 0.1223], ["Si", 0.1667, 0.6667, 0.1631], ["Si", 0.3333, 0.0, 0.1631], ["Si", 0.1667, 0.1667, 0.1631], ["Si", 0.3333, 0.5, 0.1631], ["Si", 0.5, 0.8333, 0.1631], ["Si", 0.5, 0.3333, 0.1631], ["Si", 0.6667, 0.6667, 0.1631], ["Si", 0.8333, 0.0, 0.1631], ["Si", 0.6667, 0.1667, 0.1631], ["Si", 0.8333, 0.5, 0.1631], ["Si", 0.0, 0.8333, 0.1631], ["Si", 0.0, 0.3333, 0.1631], ["C", 1.0, 0.5, 0.1765], ["C", 0.1667, 0.8333, 0.1765], ["C", 0.0, 0.0, 0.1765], ["C", 0.1667, 0.3333, 0.1765], ["C", 0.3333, 0.6667, 0.1765], ["C", 0.3333, 0.1667, 0.1765], ["C", 0.5, 0.5, 0.1765], ["C", 0.6667, 0.8333, 0.1765], ["C", 0.5, 1.0, 0.1765], ["C", 0.6667, 0.3333, 0.1765], ["C", 0.8333, 0.6667, 0.1765], ["C", 0.8333, 0.1667, 0.1765], ["Si", 1.0, 0.5, 0.2174], ["Si", 0.1667, 0.8333, 0.2174], ["Si", 0.0, 0.0, 0.2174], ["Si", 0.1667, 0.3333, 0.2174], ["Si", 0.3333, 0.6667, 0.2174], ["Si", 0.3333, 0.1667, 0.2174], ["Si", 0.5, 0.5, 0.2174], ["Si", 0.6667, 0.8333, 0.2174], ["Si", 0.5, 1.0, 0.2174], ["Si", 0.6667, 0.3333, 0.2174], ["Si", 0.8333, 0.6667, 0.2174], ["Si", 0.8333, 0.1667, 0.2174], ["C", 0.1667, 0.6667, 0.231], ["C", 0.3333, 0.0, 0.231], ["C", 0.1667, 0.1667, 0.231], ["C", 0.3333, 0.5, 0.231], ["C", 0.5, 0.8333, 0.231], ["C", 0.5, 0.3333, 0.231], ["C", 0.6667, 0.6667, 0.231], ["C", 0.8333, 0.0, 0.231], ["C", 0.6667, 0.1667, 0.231], ["C", 0.8333, 0.5, 0.231], ["C", 0.0, 0.8333, 0.231], ["C", 0.0, 0.3333, 0.231], ["H", 0.1667, 0.6667, 0.2541], ["H", 0.3333, 0.0, 0.2541], ["H", 0.1667, 0.1667, 0.2541], ["H", 0.3333, 0.5, 0.2541], ["H", 0.5, 0.8333, 0.2541], ["H", 0.5, 0.3333, 0.2541], ["H", 0.6667, 0.6667, 0.2541], ["H", 0.8333, 0.0, 0.2541], ["H", 0.6667, 0.1667, 0.2541], ["H", 0.8333, 0.5, 0.2541], ["H", 0.0, 0.8333, 0.2541], ["H", 0.0, 0.3333, 0.2541], ["O", 0.6635, 0.4037, 0.7664], ["O", 0.7327, 0.2421, 0.7168], ["Ta", 0.711, 0.4606, 0.846], ["O", 0.5367, 0.5263, 0.9637], ["O", 0.6597, 0.7587, 0.7545], ["Ta", 0.0946, 0.9134, 0.7925], ["O", 0.3503, 0.1902, 0.9667], ["Ta", 0.0966, 0.7781, 0.8752], ["O", 0.9364, 0.4299, 0.913], ["O", 0.8806, 0.6103, 0.8629], ["O", 0.2147, 0.3585, 0.7424], ["O", 0.0289, 0.6981, 0.7795], ["O", 0.4756, 0.1479, 0.6807], ["O", 0.8424, 0.1705, 0.6256], ["Si", 0.7972, 0.0366, 0.6478], ["O", 0.8711, 0.4688, 0.8119], ["O", 0.7095, 0.885, 0.6286], ["O", 0.666, 0.3767, 0.6301], ["O", 0.5008, 0.9259, 0.7237], ["O", 0.7245, 0.2845, 0.8558], ["Ta", 0.86, 0.4908, 0.7659], ["O", 0.4121, 0.8112, 0.909], ["Ta", 0.3202, 0.8533, 0.9395], ["O", 0.9183, 0.7986, 0.717], ["O", 0.8331, 0.1345, 0.9631], ["O", 0.2323, 0.3049, 0.7916], ["Si", 0.2196, 0.2275, 0.7597], ["O", 0.9173, 0.1273, 0.8584], ["Ta", 0.5331, 0.769, 0.7221], ["Ta", 0.0695, 0.3783, 0.9308], ["O", 0.5345, 0.6226, 0.9109], ["Ta", 0.0798, 0.112, 0.8564], ["O", 0.824, 0.6487, 0.9656], ["O", 0.2967, 0.8769, 0.8664], ["O", 0.026, 0.5372, 0.6279], ["Ta", 0.5994, 0.0924, 0.6986], ["O", 0.5567, 0.4645, 0.8652], ["O", 0.5318, 0.9814, 0.8352], ["O", 0.4181, 0.6471, 0.8621], ["O", 0.9418, 0.0884, 0.6682], ["O", 0.2394, 0.2958, 0.8634], ["Ta", 0.4945, 0.2072, 0.7821], ["Ta", 0.3992, 0.4784, 0.884], ["O", 0.5586, 0.5017, 0.6683], ["O", 0.6513, 0.9794, 0.8802], ["O", 0.3742, 0.6421, 0.7462], ["Ta", 0.4589, 0.8424, 0.8691], ["O", 0.1334, 0.7557, 0.9128], ["Ta", 0.1746, 0.6636, 0.6559], ["Si", 0.6983, 0.5184, 0.6511], ["O", 0.4788, 0.9911, 0.9647], ["O", 0.3376, 0.8507, 0.6699], ["Ta", 0.2894, 0.4969, 0.7758], ["O", 0.797, 0.6539, 0.6283], ["Ta", 0.0615, 0.6146, 0.8182], ["O", 0.485, 0.0319, 0.6256], ["O", 0.992, 0.1811, 0.92], ["O", 0.1178, 0.6139, 0.8555], ["O", 0.1814, 0.0253, 0.6718], ["Ta", 0.8119, 0.4738, 0.9352], ["Ta", 0.8629, 0.9135, 0.7412], ["Ta", 0.4644, 0.2336, 0.9326], ["O", 0.8296, 0.0631, 0.7579], ["Ta", 0.3403, 0.0127, 0.6536], ["O", 0.7836, 0.6118, 0.9159], ["O", 0.3776, 0.2404, 0.7549], ["O", 0.0709, 0.9511, 0.876], ["O", 0.3287, 0.6552, 0.6277], ["O", 0.3214, 0.6985, 0.9633], ["O", 0.8825, 0.8348, 0.7799], ["O", 0.4768, 0.6704, 0.6878], ["O", 0.8932, 0.3356, 0.7654], ["O", 0.3896, 0.3271, 0.9119], ["Si", 0.9237, 0.6619, 0.7012], ["O", 0.6595, 0.8133, 0.9676], ["O", 0.1738, 0.5549, 0.7966], ["O", 0.6533, 0.3271, 0.9141], ["O", 0.1736, 0.8457, 0.9658], ["O", 0.6769, 0.0356, 0.6689], ["O", 0.7379, 0.8986, 0.711], ["O", 0.2115, 0.5329, 0.6737], ["O", 0.3737, 0.046, 0.9196], ["O", 0.1864, 0.8384, 0.6267], ["O", 0.3105, 0.1545, 0.6263], ["O", 0.2245, 0.4657, 0.9069], ["O", 0.9777, 0.4779, 0.9637], ["O", 0.8084, 0.8958, 0.9244], ["Ta", 0.1332, 0.153, 0.6535], ["Ta", 0.6747, 0.721, 0.7979], ["O", 0.7192, 0.592, 0.8161], ["O", 0.8034, 0.5538, 0.6788], ["O", 0.5438, 0.2946, 0.8169], ["O", 0.0711, 0.704, 0.6844], ["O", 0.1784, 0.3266, 0.6263], ["Ta", 0.7231, 0.1115, 0.847], ["Si", 0.8958, 0.0453, 0.9427], ["Si", 0.7849, 0.1655, 0.7753], ["O", 0.1569, 0.3549, 0.9648], ["O", 0.2751, 0.3224, 0.6747], ["O", 0.2974, 0.021, 0.7884], ["O", 0.9967, 0.0155, 0.9651], ["O", 0.0169, 0.0191, 0.6233], ["O", 0.6934, 0.8528, 0.8228], ["Ta", 0.3818, 0.5094, 0.659], ["O", 0.0795, 0.0437, 0.819], ["O", 0.809, 0.1592, 0.8094], ["O", 0.6601, 0.3401, 0.9649], ["Ta", 0.6826, 0.6941, 0.9382], ["O", 0.4718, 0.5148, 0.623], ["O", 0.911, 0.5624, 0.729], ["O", 0.0895, 0.0548, 0.7566], ["O", 0.4676, 0.5857, 0.795], ["O", 0.6147, 0.1291, 0.7723], ["O", 0.0906, 0.809, 0.8273]]}, "structure_after_r2scan": {"lattice_angstrom": [[9.228, 5.328, 0.0], [-9.228, 5.328, 0.0], [0.0, 0.0, 46.323]], "sites_fractional": [["Si", 0.006, 0.5057, 0.5925], ["Si", 0.1684, 0.8324, 0.5913], ["Si", 0.0023, 0.0012, 0.5884], ["Si", 0.1709, 0.3327, 0.592], ["Si", 0.3359, 0.6699, 0.5903], ["Si", 0.3302, 0.165, 0.5909], ["Si", 0.4964, 0.5055, 0.5897], ["Si", 0.675, 0.8422, 0.5926], ["Si", 0.4992, 0.0052, 0.591], ["Si", 0.6691, 0.3375, 0.5931], ["Si", 0.826, 0.6613, 0.5932], ["Si", 0.835, 0.1682, 0.5911], ["C", 0.1688, 0.6688, 0.5771], ["C", 0.3317, 0.0006, 0.5771], ["C", 0.1688, 0.1686, 0.5765], ["C", 0.3301, 0.5008, 0.5767], ["C", 0.5051, 0.8387, 0.579], ["C", 0.5002, 0.3355, 0.5793], ["C", 0.6674, 0.6713, 0.5784], ["C", 0.8361, 0.0036, 0.5767], ["C", 0.6684, 0.171, 0.5787], ["C", 0.8357, 0.5012, 0.579], ["C", 0.9972, 0.8285, 0.5791], ["C", 0.003, 0.336, 0.5796], ["Si", 0.1667, 0.6668, 0.537], ["Si", 0.3326, 0.9997, 0.5369], ["Si", 0.1674, 0.1676, 0.5366], ["Si", 0.3319, 0.4996, 0.5367], ["Si", 0.5013, 0.8344, 0.5377], ["Si", 0.4999, 0.3333, 0.5377], ["Si", 0.6672, 0.6682, 0.5375], ["Si", 0.8332, 0.0004, 0.5367], ["Si", 0.667, 0.1679, 0.5376], ["Si", 0.834, 0.5002, 0.5379], ["Si", 0.999, 0.8311, 0.5376], ["Si", 0.0009, 0.334, 0.5379], ["C", 0.1667, 0.5, 0.5238], ["C", 0.3333, 0.8333, 0.5238], ["C", 0.1667, 1.0, 0.5238], ["C", 0.3333, 0.3333, 0.5238], ["C", 0.5, 0.6667, 0.5238], ["C", 0.5, 0.1667, 0.5238], ["C", 0.6667, 0.5, 0.5238], ["C", 0.8333, 0.8333, 0.5238], ["C", 0.6667, 1.0, 0.5238], ["C", 0.8333, 0.3333, 0.5238], ["C", 0.0, 0.6667, 0.5238], ["C", 0.0, 0.1667, 0.5238], ["Si", 0.1667, 0.5, 0.4829], ["Si", 0.3333, 0.8333, 0.4829], ["Si", 0.1667, 1.0, 0.4829], ["Si", 0.3333, 0.3333, 0.4829], ["Si", 0.5, 0.6667, 0.4829], ["Si", 0.5, 0.1667, 0.4829], ["Si", 0.6667, 0.5, 0.4829], ["Si", 0.8333, 0.8333, 0.4829], ["Si", 0.6667, 1.0, 0.4829], ["Si", 0.8333, 0.3333, 0.4829], ["Si", 0.0, 0.6667, 0.4829], ["Si", 0.0, 0.1667, 0.4829], ["C", 0.1667, 0.6667, 0.4693], ["C", 0.3333, 0.0, 0.4693], ["C", 0.1667, 0.1667, 0.4693], ["C", 0.3333, 0.5, 0.4693], ["C", 0.5, 0.8333, 0.4693], ["C", 0.5, 0.3333, 0.4693], ["C", 0.6667, 0.6667, 0.4693], ["C", 0.8333, 0.0, 0.4693], ["C", 0.6667, 0.1667, 0.4693], ["C", 0.8333, 0.5, 0.4693], ["C", 0.0, 0.8333, 0.4693], ["C", 0.0, 0.3333, 0.4693], ["Si", 0.1667, 0.6667, 0.4285], ["Si", 0.3333, 0.0, 0.4285], ["Si", 0.1667, 0.1667, 0.4285], ["Si", 0.3333, 0.5, 0.4285], ["Si", 0.5, 0.8333, 0.4285], ["Si", 0.5, 0.3333, 0.4285], ["Si", 0.6667, 0.6667, 0.4285], ["Si", 0.8333, 0.0, 0.4285], ["Si", 0.6667, 0.1667, 0.4285], ["Si", 0.8333, 0.5, 0.4285], ["Si", 0.0, 0.8333, 0.4285], ["Si", 0.0, 0.3333, 0.4285], ["C", 1.0, 0.5, 0.4151], ["C", 0.1667, 0.8333, 0.4151], ["C", 0.0, 0.0, 0.4151], ["C", 0.1667, 0.3333, 0.4151], ["C", 0.3333, 0.6667, 0.4151], ["C", 0.3333, 0.1667, 0.4151], ["C", 0.5, 0.5, 0.4151], ["C", 0.6667, 0.8333, 0.4151], ["C", 0.5, 1.0, 0.4151], ["C", 0.6667, 0.3333, 0.4151], ["C", 0.8333, 0.6667, 0.4151], ["C", 0.8333, 0.1667, 0.4151], ["Si", 1.0, 0.5, 0.3742], ["Si", 0.1667, 0.8333, 0.3742], ["Si", 0.0, 0.0, 0.3742], ["Si", 0.1667, 0.3333, 0.3742], ["Si", 0.3333, 0.6667, 0.3742], ["Si", 0.3333, 0.1667, 0.3742], ["Si", 0.5, 0.5, 0.3742], ["Si", 0.6667, 0.8333, 0.3742], ["Si", 0.5, 1.0, 0.3742], ["Si", 0.6667, 0.3333, 0.3742], ["Si", 0.8333, 0.6667, 0.3742], ["Si", 0.8333, 0.1667, 0.3742], ["C", 0.1667, 0.6667, 0.3606], ["C", 0.3333, 0.0, 0.3606], ["C", 0.1667, 0.1667, 0.3606], ["C", 0.3333, 0.5, 0.3606], ["C", 0.5, 0.8333, 0.3606], ["C", 0.5, 0.3333, 0.3606], ["C", 0.6667, 0.6667, 0.3606], ["C", 0.8333, 0.0, 0.3606], ["C", 0.6667, 0.1667, 0.3606], ["C", 0.8333, 0.5, 0.3606], ["C", 0.0, 0.8333, 0.3606], ["C", 0.0, 0.3333, 0.3606], ["H", 0.1667, 0.6667, 0.3375], ["H", 0.3333, 0.0, 0.3375], ["H", 0.1667, 0.1667, 0.3375], ["H", 0.3333, 0.5, 0.3375], ["H", 0.5, 0.8333, 0.3375], ["H", 0.5, 0.3333, 0.3375], ["H", 0.6667, 0.6667, 0.3375], ["H", 0.8333, 0.0, 0.3375], ["H", 0.6667, 0.1667, 0.3375], ["H", 0.8333, 0.5, 0.3375], ["H", 0.0, 0.8333, 0.3375], ["H", 0.0, 0.3333, 0.3375], ["Si", 0.9913, 0.4938, 0.0002], ["Si", 0.1657, 0.8306, 0.0001], ["Si", 0.9996, 0.9967, 0.0013], ["Si", 0.166, 0.334, 0.9999], ["Si", 0.3305, 0.6665, 0.9994], ["Si", 0.3343, 0.1654, 0.0008], ["Si", 0.5051, 0.5023, 0.9999], ["Si", 0.6622, 0.825, 0.0014], ["Si", 0.4958, 0.9966, 0.999], ["Si", 0.6645, 0.3316, 0.0009], ["Si", 0.8323, 0.6672, 0.0024], ["Si", 0.8324, 0.154, 0.9982], ["C", 0.1616, 0.6609, 0.0132], ["C", 0.3321, 0.9978, 0.0139], ["C", 0.1669, 0.167, 0.013], ["C", 0.3342, 0.5003, 0.0122], ["C", 0.4975, 0.832, 0.0132], ["C", 0.4995, 0.3328, 0.0139], ["C", 0.6658, 0.6642, 0.0158], ["C", 0.8309, 0.9937, 0.0142], ["C", 0.6673, 0.1627, 0.0115], ["C", 0.8297, 0.4977, 0.0144], ["C", 0.0019, 0.8326, 0.0142], ["C", 0.9958, 0.3274, 0.0125], ["Si", 0.1656, 0.6655, 0.0541], ["Si", 0.3332, 0.9994, 0.0543], ["Si", 0.1669, 0.167, 0.0542], ["Si", 0.3337, 0.5004, 0.0538], ["Si", 0.4993, 0.8332, 0.0541], ["Si", 0.5001, 0.3337, 0.0545], ["Si", 0.6663, 0.6661, 0.0553], ["Si", 0.8327, 0.999, 0.0545], ["Si", 0.667, 0.1654, 0.0536], ["Si", 0.8324, 0.4995, 0.0548], ["Si", 0.0007, 0.8334, 0.0547], ["Si", 0.9987, 0.3317, 0.0539], ["C", 0.1667, 0.5, 0.0678], ["C", 0.3333, 0.8333, 0.0678], ["C", 0.1667, 1.0, 0.0678], ["C", 0.3333, 0.3333, 0.0678], ["C", 0.5, 0.6667, 0.0678], ["C", 0.5, 0.1667, 0.0678], ["C", 0.6667, 0.5, 0.0678], ["C", 0.8333, 0.8333, 0.0678], ["C", 0.6667, 1.0, 0.0678], ["C", 0.8333, 0.3333, 0.0678], ["C", 0.0, 0.6667, 0.0678], ["C", 0.0, 0.1667, 0.0678], ["Si", 0.1667, 0.5, 0.1087], ["Si", 0.3333, 0.8333, 0.1087], ["Si", 0.1667, 1.0, 0.1087], ["Si", 0.3333, 0.3333, 0.1087], ["Si", 0.5, 0.6667, 0.1087], ["Si", 0.5, 0.1667, 0.1087], ["Si", 0.6667, 0.5, 0.1087], ["Si", 0.8333, 0.8333, 0.1087], ["Si", 0.6667, 1.0, 0.1087], ["Si", 0.8333, 0.3333, 0.1087], ["Si", 0.0, 0.6667, 0.1087], ["Si", 0.0, 0.1667, 0.1087], ["C", 0.1667, 0.6667, 0.1223], ["C", 0.3333, 0.0, 0.1223], ["C", 0.1667, 0.1667, 0.1223], ["C", 0.3333, 0.5, 0.1223], ["C", 0.5, 0.8333, 0.1223], ["C", 0.5, 0.3333, 0.1223], ["C", 0.6667, 0.6667, 0.1223], ["C", 0.8333, 0.0, 0.1223], ["C", 0.6667, 0.1667, 0.1223], ["C", 0.8333, 0.5, 0.1223], ["C", 0.0, 0.8333, 0.1223], ["C", 0.0, 0.3333, 0.1223], ["Si", 0.1667, 0.6667, 0.1631], ["Si", 0.3333, 0.0, 0.1631], ["Si", 0.1667, 0.1667, 0.1631], ["Si", 0.3333, 0.5, 0.1631], ["Si", 0.5, 0.8333, 0.1631], ["Si", 0.5, 0.3333, 0.1631], ["Si", 0.6667, 0.6667, 0.1631], ["Si", 0.8333, 0.0, 0.1631], ["Si", 0.6667, 0.1667, 0.1631], ["Si", 0.8333, 0.5, 0.1631], ["Si", 0.0, 0.8333, 0.1631], ["Si", 0.0, 0.3333, 0.1631], ["C", 1.0, 0.5, 0.1765], ["C", 0.1667, 0.8333, 0.1765], ["C", 0.0, 0.0, 0.1765], ["C", 0.1667, 0.3333, 0.1765], ["C", 0.3333, 0.6667, 0.1765], ["C", 0.3333, 0.1667, 0.1765], ["C", 0.5, 0.5, 0.1765], ["C", 0.6667, 0.8333, 0.1765], ["C", 0.5, 1.0, 0.1765], ["C", 0.6667, 0.3333, 0.1765], ["C", 0.8333, 0.6667, 0.1765], ["C", 0.8333, 0.1667, 0.1765], ["Si", 1.0, 0.5, 0.2174], ["Si", 0.1667, 0.8333, 0.2174], ["Si", 0.0, 0.0, 0.2174], ["Si", 0.1667, 0.3333, 0.2174], ["Si", 0.3333, 0.6667, 0.2174], ["Si", 0.3333, 0.1667, 0.2174], ["Si", 0.5, 0.5, 0.2174], ["Si", 0.6667, 0.8333, 0.2174], ["Si", 0.5, 1.0, 0.2174], ["Si", 0.6667, 0.3333, 0.2174], ["Si", 0.8333, 0.6667, 0.2174], ["Si", 0.8333, 0.1667, 0.2174], ["C", 0.1667, 0.6667, 0.231], ["C", 0.3333, 0.0, 0.231], ["C", 0.1667, 0.1667, 0.231], ["C", 0.3333, 0.5, 0.231], ["C", 0.5, 0.8333, 0.231], ["C", 0.5, 0.3333, 0.231], ["C", 0.6667, 0.6667, 0.231], ["C", 0.8333, 0.0, 0.231], ["C", 0.6667, 0.1667, 0.231], ["C", 0.8333, 0.5, 0.231], ["C", 0.0, 0.8333, 0.231], ["C", 0.0, 0.3333, 0.231], ["H", 0.1667, 0.6667, 0.2541], ["H", 0.3333, 0.0, 0.2541], ["H", 0.1667, 0.1667, 0.2541], ["H", 0.3333, 0.5, 0.2541], ["H", 0.5, 0.8333, 0.2541], ["H", 0.5, 0.3333, 0.2541], ["H", 0.6667, 0.6667, 0.2541], ["H", 0.8333, 0.0, 0.2541], ["H", 0.6667, 0.1667, 0.2541], ["H", 0.8333, 0.5, 0.2541], ["H", 0.0, 0.8333, 0.2541], ["H", 0.0, 0.3333, 0.2541], ["O", 0.6762, 0.3428, 0.7678], ["O", 0.6959, 0.1727, 0.7209], ["Ta", 0.7297, 0.3956, 0.8453], ["O", 0.5343, 0.5229, 0.965], ["O", 0.6751, 0.7111, 0.7564], ["Ta", 0.1131, 0.8484, 0.7918], ["O", 0.3509, 0.1702, 0.9659], ["Ta", 0.1043, 0.7081, 0.8733], ["O", 0.963, 0.3901, 0.9134], ["O", 0.8912, 0.544, 0.8652], ["O", 0.233, 0.284, 0.7424], ["O", 0.0467, 0.6302, 0.7775], ["O", 0.4674, 0.1203, 0.6822], ["O", 0.8326, 0.157, 0.6264], ["Si", 0.7903, 0.0211, 0.6478], ["O", 0.8893, 0.4071, 0.8112], ["O", 0.7084, 0.8729, 0.6279], ["O", 0.6748, 0.3533, 0.6287], ["O", 0.4916, 0.8615, 0.7247], ["O", 0.7495, 0.2256, 0.8568], ["Ta", 0.8716, 0.4305, 0.7641], ["O", 0.4295, 0.783, 0.9105], ["Ta", 0.314, 0.8209, 0.9382], ["O", 0.9246, 0.7424, 0.7183], ["O", 0.8393, 0.1224, 0.962], ["O", 0.2822, 0.2376, 0.7903], ["Si", 0.2492, 0.1568, 0.7583], ["O", 0.9441, 0.0676, 0.8584], ["Ta", 0.5448, 0.7205, 0.7228], ["Ta", 0.0944, 0.3342, 0.9264], ["O", 0.5579, 0.5813, 0.9087], ["Ta", 0.1053, 0.0503, 0.8558], ["O", 0.8297, 0.6746, 0.9675], ["O", 0.3036, 0.7984, 0.8642], ["O", 0.0303, 0.5281, 0.6278], ["Ta", 0.5672, 0.0341, 0.6996], ["O", 0.5787, 0.4043, 0.8641], ["O", 0.5534, 0.9274, 0.8369], ["O", 0.439, 0.5965, 0.8618], ["O", 0.935, 0.0719, 0.6683], ["O", 0.2658, 0.2285, 0.8638], ["Ta", 0.5128, 0.1411, 0.7825], ["Ta", 0.4308, 0.429, 0.8841], ["O", 0.5511, 0.4468, 0.666], ["O", 0.6763, 0.922, 0.8808], ["O", 0.3949, 0.5706, 0.746], ["Ta", 0.4786, 0.7873, 0.871], ["O", 0.144, 0.7027, 0.9122], ["Ta", 0.1886, 0.6498, 0.654], ["Si", 0.702, 0.4892, 0.6497], ["O", 0.48, 0.9936, 0.963], ["O", 0.3414, 0.8416, 0.6707], ["Ta", 0.315, 0.4264, 0.7752], ["O", 0.7904, 0.6321, 0.6283], ["Ta", 0.083, 0.5441, 0.816], ["O", 0.4856, 0.023, 0.6256], ["O", 0.0002, 0.1363, 0.9192], ["O", 0.1188, 0.5366, 0.8542], ["O", 0.1703, 0.0006, 0.6712], ["Ta", 0.8158, 0.4148, 0.934], ["Ta", 0.8745, 0.8569, 0.7424], ["Ta", 0.4744, 0.1768, 0.9351], ["O", 0.8593, 0.0143, 0.7593], ["Ta", 0.338, 0.0001, 0.6528], ["O", 0.7825, 0.5555, 0.9208], ["O", 0.4004, 0.159, 0.7511], ["O", 0.0859, 0.8821, 0.8742], ["O", 0.333, 0.6711, 0.6252], ["O", 0.3261, 0.6843, 0.9642], ["O", 0.8994, 0.7711, 0.7799], ["O", 0.4904, 0.6313, 0.6879], ["O", 0.9082, 0.2776, 0.7639], ["O", 0.4305, 0.2953, 0.9133], ["Si", 0.9275, 0.6105, 0.7007], ["O", 0.6583, 0.8065, 0.9666], ["O", 0.1917, 0.475, 0.7957], ["O", 0.6628, 0.2446, 0.9166], ["O", 0.178, 0.8303, 0.965], ["O", 0.6682, 0.0039, 0.6706], ["O", 0.7484, 0.8485, 0.7127], ["O", 0.2302, 0.5203, 0.6717], ["O", 0.3583, 0.0005, 0.917], ["O", 0.1851, 0.8294, 0.627], ["O", 0.3087, 0.144, 0.6267], ["O", 0.2502, 0.4109, 0.9027], ["O", 0.9589, 0.4754, 0.9653], ["O", 0.8106, 0.8672, 0.9251], ["Ta", 0.1253, 0.1315, 0.6541], ["Ta", 0.695, 0.6632, 0.7988], ["O", 0.7434, 0.535, 0.8164], ["O", 0.8049, 0.5205, 0.6775], ["O", 0.5643, 0.2302, 0.8173], ["O", 0.0783, 0.6658, 0.6852], ["O", 0.1903, 0.32, 0.6276], ["Ta", 0.7473, 0.0514, 0.8479], ["Si", 0.8919, 0.0165, 0.9437], ["Si", 0.8085, 0.1116, 0.7766], ["O", 0.1612, 0.3451, 0.9642], ["O", 0.2694, 0.2902, 0.6772], ["O", 0.3166, 0.9545, 0.7889], ["O", 0.9974, 0.9983, 0.9662], ["O", 0.0131, 0.0101, 0.6229], ["O", 0.7142, 0.7964, 0.8235], ["Ta", 0.3827, 0.471, 0.6598], ["O", 0.1012, 0.9778, 0.8181], ["O", 0.8382, 0.1081, 0.8103], ["O", 0.6586, 0.328, 0.965], ["Ta", 0.6897, 0.6719, 0.9407], ["O", 0.4783, 0.5259, 0.6237], ["O", 0.9054, 0.4973, 0.7267], ["O", 0.1115, 0.9869, 0.7569], ["O", 0.4901, 0.5235, 0.7957], ["O", 0.6353, 0.0647, 0.7749], ["O", 0.1006, 0.7347, 0.8261]]}, "definitions": "The barrier for holes is the channel's valence edge less the insulator's, and that for electrons is the insulator's conduction edge less the channel's. By our own rule, the glass's valence edge passes over one filled level for every 20 anions, which in oxides usually puts it 0.2 to 0.7 eV under the highest, and with nitrogen can put it further. Its conduction edge passes over up to as many empty levels that are spread over fewer than ten atoms.", "run_times": ["r²SCAN and HSE06 on the channel's crystal (8 atoms): 8 s on 16 vCPUs (Intel Xeon).", "melt, quench and vibrations of the glass with PET-MAD, 6 runs (102 atoms): 1,055 to 2,287 s each on 4 vCPUs (AMD EPYC, Intel Xeon).", "r²SCAN relaxation of the glass in the DFT code, 6 runs (102 atoms): 179 to 364 s each on 16 vCPUs (AMD EPYC, Intel Xeon).", "levels of the glass in the DFT code, once with HSE06 and twice with dielectric-dependent PBE0, 6 runs (102 atoms): 189 to 661 s each on 16 vCPUs (AMD EPYC, Intel Xeon).", "melt and quench of the insulator on the channel with PET-MAD, 10 runs (282 atoms): 726 to 1,433 s each on 16 vCPUs (AMD EPYC, Intel Xeon).", "r²SCAN relaxation of the stack in the DFT code, 10 runs (378 atoms): 248 to 568 s each on 16 vCPUs (AMD EPYC, Intel Xeon)."]}